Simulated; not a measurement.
{"formula": "La5PTe5", "space_group": "C2/m", "property": "Bader charges", "method": {"name": "r²SCAN+rVV10, with Bader's analysis of the density", "program": "our DFT code", "known_error": "In our tests on over 100 crystals, our DFT code's and VASP's mean charges of an element differed by 0.01 e in the median, and by about 0.3 e at most, in perchlorates, where our DFT code's match a calculation with all the electrons."}, "notes": ["Sites are numbered by element in the order of the structure's list, and are given only where an element's atoms differ by 0.05 e or more.", "A Bader charge is not an oxidation state: in a salt it's usually smaller, and in an alloy it also counts how the atoms share the space.", "Our own script averages the atoms' charges, and gives any maximum of the density on a bond between two like atoms of a non-metal or metalloid to those atoms.", "Electrons between the atoms, as in an electride, count as an atom's unless the density has a maximum there.", "The values leave out spin–orbit coupling."], "values": {"mean_charges_e": {"La": 1.64, "P": -1.88, "Te": -1.26}, "charges_of_unlike_sites_e": {"Te1": -1.2, "Te2": -1.28, "Te3": -1.27}, "mean_basin_volumes_Å3": {"La": 23.9, "P": 35.8, "Te": 46.1}}, "structure": {"cell": {"a": 14.299, "b": 6.378, "c": 8.958, "beta": 108.67}, "sites": [["La", "2a", 0, 0, 0], ["La", "4i", 0.3437, 0, 0.682], ["La", "4i", 0.3446, 0, 0.1598], ["P", "2b", 0, 0.5, 0], ["Te", "2d", 0, 0.5, 0.5], ["Te", "4i", 0.1638, 0, 0.8253], ["Te", "4i", 0.1714, 0, 0.3356]], "relaxed_in": "r²SCAN+rVV10", "starting_structure": "a calculated one from the Alexandria database"}, "ground_state": {"method": "r²SCAN+rVV10", "program": "our DFT code", "energy_above_hull_meV_per_atom": 49, "magnetic_order": "none"}, "run_times": {"this_property": ["Our DFT code, r²SCAN+rVV10 single point with Bader charges (11 atoms, 240 k-points): 29 s on 16 vCPUs (AMD EPYC)."]}}